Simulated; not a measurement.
{"formula": "Nb3As", "space_group": "P4_2/n", "property": "surface energy and work function", "of": {"face": "(1 0 0)", "terminations": ["Nb, with Nb at 0.10 Å and As at 0.75 Å beneath it as cut", "Nb, with Nb at 0.47 Å and NbAs at 0.63 Å beneath it as cut"]}, "method": {"name": "r²SCAN on a slab", "program": "dft", "known_error": "In our r²SCAN tests, work functions were 0.2 eV too low on average and up to 0.7 (37 faces of 16 crystals), and five elements' mean surface energies within 21% of measurement; compounds' are untested."}, "notes": ["The surface stress is rough: in our test on one face of a metal, it went from 0.8 to 1.9 N/m with the mesh and the thickness.", "The cut breaks 39.0 Nb–Nb (2.89 to 3.56 Å) and 16.7 Nb–As (2.61 to 2.96 Å) bonds per nm², for the two new faces together.", "The slab's two sides differ, so its energy and stress are their means, and any pair of numbers is in the order of the terminations.", "The slab is bare and stoichiometric. A learned potential (PET-OMat) chose its cut and starting positions, from which r²SCAN relaxed it, with its middle held. A reconstruction may have been missed, and no other thickness was tried."], "caution": "The crystal's structure or ground state is in some doubt; see the notes after the results.", "values": {"mean_surface_energy_J_per_m2": 2.13, "work_function_eV": [3.56, 3.63], "mean_tensile_surface_stress_averaged_over_directions_N_per_m": 0.7, "outer_atoms_move_out_from_slab_middle_A": [{"Nb": -0.37}, {"Nb": -0.26}]}, "structure": {"origin_choice": 2, "cell": {"a": 10.307, "c": 5.229}, "sites": [["Nb", "8g", 0.0362, 0.5559, 0.2394], ["Nb", "8g", 0.1011, 0.2384, 0.0196], ["Nb", "8g", 0.1563, 0.6657, 0.7264], ["As", "8g", 0.0436, 0.2286, 0.521]], "relaxed_in": "r²SCAN", "starting_structure": "a measured one from the Crystallography Open Database", "slab": {"atoms": 32, "thickness_A": 10.3, "surface_cell": {"a": 5.23, "b": 10.31, "gamma": 90.0}}}, "ground_state": {"method": "r²SCAN", "program": "dft", "energy_above_hull_meV_per_atom": 0, "magnetic_order": "none"}, "notes_on_the_results": {"notes": ["Another cut of this face gives 2.23 J/m².", "The remaining notes are on the crystal's structure and ground state.", "Learned potentials relaxed some other structures of this formula and put them higher, and DFT didn't calculate them, so one may still be lower."]}, "run_times": {"this_property": ["The learned potential PET-OMat, first guess at the structure, which DFT may not use (32 atoms): 17 s on 4 vCPUs (AMD EPYC).", "The learned potential PET-OMat, screening and relaxations of candidate slabs, 4 runs: from 67 s (at most 112 atoms, 1 face) to 3.3 min (at most 112 atoms, 10 faces) on 16 vCPUs (AMD EPYC), summing to 8.9 min.", "r²SCAN relaxation in a fixed cell (64 atoms, 21 k-points, cell with vacuum, 7 steps): 94 s on 16 vCPUs (AMD EPYC).", "r²SCAN single point (64 atoms, 44 k-points, cell with vacuum): 99 s on 16 vCPUs (Intel Xeon).", "r²SCAN single point (32 atoms, 396 k-points): 3.1 min on 4 vCPUs (AMD EPYC 9R45).", "r²SCAN relaxation in a fixed cell, 4 runs (cell with vacuum): from 71 s (32 atoms, 28 k-points, 7 steps) to 2.1 min (64 atoms, 16 k-points, 8 steps) on 16 vCPUs, summing to 6.3 min.", "r²SCAN single point, 2 runs (32 atoms): 5 s (462 k-points) and 5 s (66 k-points, cell with vacuum) on one H100 GPU.", "r²SCAN single point, 3 runs (cell with vacuum): from 59 s to 75 s (both of those: 64 atoms, 36 k-points) on 16 vCPUs (AMD EPYC), summing to 3.3 min.", "r²SCAN single point (32 atoms, 468 k-points): 82 s on 4 vCPUs (AMD EPYC 9R45).", "Together these used 6.1 vCPU-hours and 10 s of an H100.", "These runs were for 5 cuts of its faces together."]}}